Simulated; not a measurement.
{"property": "XPS core-level shifts at a defect", "host": "wurtzite ZnO", "formula": "ZnO", "space_group": "P6_3mc", "defect": "Li on a site of Zn next to Sn on a site of Zn", "symbol": "Li_Zn–Sn_Zn(+1)", "charge": 1, "series": ["Core-level shifts of Li in wurtzite ZnO", "Core-level shifts of Sn in wurtzite ZnO", "Core-level shifts of the host's atoms around a guest on a site of Zn next to Sn on a site of Zn in wurtzite ZnO"], "method": "Every value is calculated by DFT, and not measured, in the plane-wave PAW program VASP 6.6.1. The cell has 140 sites, on a lattice from r²SCAN in our DFT code, with one mean-value k-point, a cutoff of 410 eV, a finer grid for the density than usual and the PAW files Li_GW, O, Sn_d and Zn. The start is the lowest state of this charge in an earlier search of many sites, shapes and spins, in r²SCAN and HSE06. Its relaxation is in the meta-GGA r²SCAN, as a closed shell. That state's bonds, charges and core levels are used to choose at most three atoms, within 5.5 Å of the defect. On that structure, r²SCAN, the screened hybrid HSE06 and the GGA PBEsol give each one's binding energy as the difference of two total energies (ΔSCF), without and with a whole core hole. Its electron leaves the cell, the valence electrons relax, and the atoms and the other core electrons are held. The hole has no spin, and there is no spin–orbit coupling. Such an energy holds a constant of the PAW file, so only its shift is given, from a reference in the same supercell. Our own code aligns each cell with the perfect one by its far atoms' core levels, and takes out the potential of a charged defect's images, as Kumagai and Oba's point charges (Phys. Rev. B 89, 195205) in the crystal's calculated static permittivity. Bader charges are from critic2, with the smooth valence density summed in the whole density's basins, so they can differ from all-electron ones. The warm-ups start from neutral atoms' density, which in a charged cell draws a harmless warning from VASP's mixer (BRMIX).", "definitions": "A positive shift is to a higher binding energy. It's that between two peaks of one sample, with one Fermi level, in the limit of few defects. A defect that moves the Fermi level also moves all the peaks together, which isn't counted. A charged defect's own potential is counted, with no screening by free carriers or by a nearby defect of the other sign. The initial-state part is from the Kohn–Sham core level in the ground state, and the screening part is the rest, which is negative where the electrons screen the hole better than at the reference. The final state is the one that an SCF with a closed shell reached, and there are no satellites, widths or intensities. Few atoms lie beside a dilute defect, so a shift doesn't show that its peak could be seen. A small v is a vacancy.", "lab_check": "This method missed its lab check, whose mark was a mean miss of 25%. On 36 shifts of a host's atom with one or two known bonds changed, r²SCAN's mean miss was 0.63 eV, or 56% of the measured shifts' mean size (59% in HSE06 and 52% in PBEsol). Of the 34 that were measured at 0.3 eV or more, it gave 33 the right sign and 1 almost no shift, but it gave the smaller shift of Si–H in silicon the wrong sign. All are lines of O, C, Si, Ge or As, so no metal's line was checked, and none was measured at a lone defect in a bulk crystal. They are of the same bond at a surface, at an interface or in a film, where its strain, screening and charge differ. Our shift was too large in 13 of the 14 where our defect was charged (mostly O–H), and too small in 15 of the 22 where it was neutral. On 6 shifts between two forms of a guest, mostly in heavily doped or implanted samples, r²SCAN's mean miss was 2.55 eV (89%), with every sign right. Most of that miss is from two shifts in SiO₂ between forms of opposite charge, which it made about 2.5 times too large.", "known_error": "In our tests in r²SCAN, a cell about twice as large moved 35 shifts at 16 charged defects by a mean 0.02 eV (1.5% of their mean size) and at most 0.08, and 12 shifts at 6 neutral ones by a mean 0.04 eV (6%) and at most 0.15, at a deep defect in silicon. A cutoff of 600 eV with harder PAW files for the light elements moved 20 shifts by a mean 0.01 eV (0.7%). Like atoms' core levels in the perfect cells differ by up to 0.04 eV, and mostly by under 0.01, so a shift of under 0.1 eV means little. Searching 61 defects again, with three times the random moves, found a lower state at 7 of their 183 stable charges (4%).", "lines": [{"line": "Li 1s", "atom": "Li1", "which": "the defect's own Li", "neighbours_in_r²SCAN": "4 O at 1.91 to 2.07 Å", "Bader_charge_in_r²SCAN_e": 0.86, "against": "the line of Li_Zn(-1) in the same crystal", "shift_eV": {"r²SCAN": 1.03, "HSE06": 1.07, "PBEsol": 0.98}, "agreement_between_methods": "The three methods agree on the sign. They span 0.09 eV, or 9% of their mean size.", "parts_in_r²SCAN_eV": {"initial_state": 1.03, "screening": 0.0}, "alignment_and_images_included_in_r²SCAN_eV": 0.84, "reference_sites_in_r²SCAN": [{"neighbours": "4 O at 1.97 to 1.98 Å", "Bader_charge_e": 0.86}]}, {"line": "Sn 3d", "atom": "Sn2", "which": "the defect's own Sn", "neighbours_in_r²SCAN": "5 O at 1.97 to 2.15 Å", "Bader_charge_in_r²SCAN_e": 2.39, "against": "the line of Sn_Zn(+2) in the same crystal", "shift_eV": {"r²SCAN": -0.99, "HSE06": -1.12, "PBEsol": -0.9}, "agreement_between_methods": "The three methods agree on the sign. They span 0.22 eV, or 22% of their mean size.", "parts_in_r²SCAN_eV": {"initial_state": -1.08, "screening": 0.09}, "alignment_and_images_included_in_r²SCAN_eV": -0.45, "reference_sites_in_r²SCAN": [{"neighbours": "4 O at 1.97 to 1.99 Å", "Bader_charge_e": 2.32}]}, {"line": "O 1s", "atom": "O5", "which": "the O whose bonds the defect changes most, or one of several such, which is on or near a site of its own, 2.0 Å from the nearest part of the defect", "neighbours_in_r²SCAN": "1 Sn at 1.97 Å, 2 Zn at 1.98 Å and 1 Li at 2.07 Å", "Bader_charge_in_r²SCAN_e": -1.29, "against": "the line of O in the perfect crystal", "shift_eV": {"r²SCAN": 0.64, "HSE06": 0.7, "PBEsol": 0.56}, "agreement_between_methods": "The three methods agree on the sign. They span 0.14 eV, or 22% of their mean size.", "parts_in_r²SCAN_eV": {"initial_state": 0.57, "screening": 0.07}, "alignment_and_images_included_in_r²SCAN_eV": 0.42, "reference_sites_in_r²SCAN": [{"neighbours": "4 Zn at 1.97 to 1.98 Å", "Bader_charge_e": -1.27}]}], "structure_in_r²SCAN": {"shape": "One Li lies on a 4-fold site of Zn, with 4 O at 1.91 to 2.07 Å. One Sn lies 0.36 Å from a 4-fold site of Zn, with 5 O at 1.97 to 2.15 Å. Those two atoms are 2.97 Å apart. Of the host's other atoms, these have drawn apart: Zn–O from 1.98 to 2.98 Å.", "largest_force_eV_per_Å": 0.03, "triplet_above_the_closed_shell_at_this_structure_and_k_point_eV": 2.0, "nearest_and_most_shifted_atoms": {"columns": "atom, x, y and z (Å from the defect's middle), Bader charge (e), and initial-state shift (eV; Li 1s, O 1s, Sn 3d and Zn 2p) from its own site in the perfect crystal, or for one of the defect's own atoms from its reference", "rows": ["Li1 -0.846 0.490 -1.120 +0.86 +1.03", "Sn2 0.846 -0.490 1.120 +2.39 -1.08", "O3 -2.364 -0.504 -1.724 -1.30 -0.38", "O4 -0.748 2.301 -1.726 -1.30 -0.39", "O5 -0.854 0.493 0.951 -1.29 +0.57", "O6 0.883 -0.512 -1.031 -1.31 +0.24", "O7 2.583 0.491 0.920 -1.28 +0.97", "O8 0.866 -2.485 0.918 -1.28 +0.98", "O9 0.874 -0.509 3.215 -1.28 +0.99", "Zn10 0.862 -2.458 -1.195 +1.27 +0.67", "Zn11 2.559 0.478 -1.197 +1.27 +0.66", "Zn12 -2.355 3.210 -1.139 +1.27 +0.07", "Zn13 -3.960 0.427 -1.142 +1.27 +0.07", "Zn14 -2.370 -0.494 -3.659 +1.27 +0.11", "Zn15 -0.760 2.302 -3.661 +1.27 +0.11", "Zn16 0.838 3.214 -1.120 +1.27 +0.13", "Zn17 0.858 -0.492 -4.008 +1.23 +1.24", "O18 0.862 -2.378 -4.325 -1.27 +0.57"]}, "references": {"Li_Zn(-1)": "One Li lies on a 4-fold site of Zn, with 4 O at 1.97 to 1.98 Å.", "Sn_Zn(+2)": "One Sn lies on a 4-fold site of Zn, with 4 O at 1.97 to 1.99 Å."}, "primitive_cell_Å": ["3.2354 0.0000 0.0000", "-1.6177 2.8020 0.0000", "0.0000 0.0000 5.2115"], "supercell_matrix": [[2, 4, -1], [1, -3, -1], [-4, -3, -1]], "nearest_image_Å": 12.4}, "run_times": ["r²SCAN relaxation in VASP, with core levels and a triplet's single point, 3 runs (140 atoms): 739 to 1,557 s each on 16 vCPUs (AMD EPYC).", "r²SCAN relaxation of the perfect cell in VASP, with core levels (140 atoms): 606 s on 16 vCPUs (AMD EPYC).", "r²SCAN single point in VASP, and its Bader charges in critic2, 4 runs (140 atoms): 298 to 525 s each on 16 vCPUs (AMD EPYC).", "r²SCAN single points without a core hole and with each, in VASP, from a semilocal warm-up, 4 runs (140 atoms): 457 to 1,589 s each on 16 vCPUs (AMD EPYC, Intel Xeon).", "HSE06 single point without a core hole, in VASP, from a semilocal warm-up, 4 runs (140 atoms): 999 to 1,973 s each on 16 vCPUs (AMD EPYC, Intel Xeon).", "HSE06 single point with a core hole, in VASP, from a semilocal warm-up, 6 runs (140 atoms): 1,272 to 2,017 s each on 16 vCPUs (AMD EPYC).", "PBEsol single points without a core hole and with each, in VASP, from a semilocal warm-up, 4 runs (140 atoms): 369 to 748 s each on 16 vCPUs (AMD EPYC).", "PBEsol single point without a core hole, in VASP, from a semilocal warm-up (140 atoms): 241 s on 16 vCPUs (AMD EPYC)."]}